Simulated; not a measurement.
{"formula": "ScTiCoIr", "space_group": "F-43m", "property": "relaxed structure and formation energy", "method": {"name": "r²SCAN", "program": "dft", "known_error": "On magnetic metals in our tests, it missed measured formation enthalpies by 0.08 eV per atom and volumes by 2% on average. Its competing phases and elements may have used any of our builds. Put on one zero, their energies agreed within 0.13 meV per atom in nine of ten, but about one magnetic run in fifty ended in another state."}, "notes": ["A learned potential took the relaxation's first steps, and DFT finished it. No distortion of lower symmetry was looked for, except any that an order of spins or orbitals brings, so the crystal may be unstable against one.", "The values with spin–orbit coupling rest on a further run, with no atom moved and the spins started along c. All the others leave it out.", "The hull is built from a list of measured and predicted phases of these elements, in the same method. Most of those were relaxed by a learned potential and then loosely by DFT, which in a few left the potential's cell as it was.", "In our tests the cohesive energies of 22 transition metals missed by 0.4 eV per atom on average, and a compound carries its elements' errors in proportion.", "The states at the Fermi level are averaged over about 0.1 eV.", "Our list of phases has no other structure of this formula, so none was compared.", "r²SCAN puts the magnetic metals Cr, Fe and Co too low in energy beside many of their compounds, so one that has been made can seem unstable, most of all where that element is among its competing phases. In our tests, the formation energies of CoSb, Co₂P, Zr₂Co, HfCo₂, FeGe, FeSi and Cr₃Si lay about 0.1 to 0.2 eV per atom above measured ones, but those of Pt's alloys with Cr or Fe (CrPt₃, FePt, FePt₃ and Fe₃Pt) lay about as far below.", "r²SCAN can give a metal moments that are too large, or that the real one lacks, and can choose the wrong order."], "values": {"formation_energy_eV_per_atom": -0.733, "energy_above_hull_meV_per_atom": 32, "cohesive_energy_eV_per_atom": 5.87, "band_gap_eV": 0.0, "states_at_fermi_level_per_eV_per_atom": 0.35, "unenhanced_sommerfeld_coefficient_mJ_per_K2_per_mol_of_atoms": 0.82, "density_g_per_cm3": 9.4, "volume_Å3_per_atom": 15.19, "magnetic_order": "ferromagnetic", "kind_of_order_is_decided_in_this_method": true, "net_moment_μB_per_formula_unit": 1.01, "formation_energy_with_spin_orbit_eV_per_atom": -0.731, "band_gap_with_spin_orbit_eV": 0.0, "states_at_fermi_level_with_spin_orbit_per_eV_per_atom": 0.35, "dimensions_of_bonding": 3, "is_polar": false, "nearest_neighbours_Å": {"Sc–Co": 2.7, "Ti–Co": 2.7, "Ti–Ir": 2.7}, "neighbours": {"Sc": "4 Co at 2.70 Å, 4 Ir at 2.70 Å and 6 Ti at 3.12 Å", "Ti": "4 Co at 2.70 Å, 4 Ir at 2.70 Å and 6 Sc at 3.12 Å", "Co": "4 Ti at 2.70 Å, 4 Sc at 2.70 Å and 6 Ir at 3.12 Å", "Ir": "4 Ti at 2.70 Å, 4 Sc at 2.70 Å and 6 Co at 3.12 Å"}, "lowest_mixture_of_other_formulas": [{"formula": "TiCo", "space_group": "Pm-3m", "share_of_atoms": 0.5, "formation_energy_eV_per_atom": -0.408, "structure_is_from": "the Materials Project"}, {"formula": "ScIr", "space_group": "Pm-3m", "share_of_atoms": 0.5, "formation_energy_eV_per_atom": -1.122, "structure_is_from": "the Materials Project"}], "energy_above_that_mixture_meV_per_atom": 32}, "structure": {"cell": {"a": 6.241}, "sites": [["Sc", "4a", 0, 0, 0], ["Ti", "4b", 0.5, 0.5, 0.5], ["Co", "4c", 0.25, 0.25, 0.25], ["Ir", "4d", 0.75, 0.75, 0.75]], "relaxed_in": "r²SCAN", "before_relaxation": {"source": "a calculated one from the Alexandria database", "space_group": "F-43m", "cell": {"a": 6.249}, "sites": [["Sc", "4a", 0, 0, 0], ["Ti", "4b", 0.5, 0.5, 0.5], ["Co", "4c", 0.25, 0.25, 0.25], ["Ir", "4d", 0.75, 0.75, 0.75]]}}, "notes_on_the_results": {"notes": ["The formation energy is relative to hcp Sc (ferromagnetic in r²SCAN, unlike the real metal; the moments lower that metal by about 40 meV per Sc atom), ω-Ti (lower in r²SCAN than its usual form), ferromagnetic fcc Co (lower in r²SCAN than its usual form) and fcc Ir."]}, "run_times": {"relaxation_and_ground_state": ["The learned potential PET-OMat, first guess at the structure, which DFT may not use (4 atoms): 9 s on 4 vCPUs (AMD EPYC).", "r²SCAN single point, 7 runs: from 5 s (4 atoms, 9×9×9 k-mesh, light settings) to 40 s (8 atoms, 720 k-points, spin-polarised) on 4 vCPUs (AMD EPYC), summing to 1.8 min.", "r²SCAN single point, 2 runs (16 atoms, 256 k-points, spin-polarised, light settings): 19 to 21 s each on 16 vCPUs (AMD EPYC).", "r²SCAN relaxation (4 atoms, 9×9×9 k-mesh, spin-polarised, 5 steps): 13 s on 4 vCPUs (AMD EPYC).", "r²SCAN relaxation, 2 runs (spin-polarised, 4 steps): 13 s (4 atoms, 15×15×15 k-mesh) and 22 s (8 atoms, 720 k-points) on 16 vCPUs (AMD EPYC).", "r²SCAN single point with band energies (4 atoms, 15×15×15 k-mesh, bands at 132 k-points, spin-polarised): 30 s on 4 vCPUs (AMD EPYC).", "r²SCAN single point with density of states (4 atoms, 13×13×13 k-mesh, spin-polarised): 20 s on 4 vCPUs (AMD EPYC).", "r²SCAN+SOC single point with density of states (4 atoms, 13×13×13 k-mesh): 38 s on 16 vCPUs (AMD EPYC).", "Together these used 42 vCPU-minutes."]}}